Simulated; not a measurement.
{"formula": "Cs3Na2NpCl9", "space_group": "P-3m1", "property": "effective masses", "method": {"name": "r²SCAN+rVV10 without spin–orbit coupling or phonons, as the bare bands' conductivity masses, averaged over each edge's carriers at 300 K", "program": "The DFT code and BoltzTraP2 26.3.1"}, "notes": ["A carrier's mass is the harmonic mean over directions.", "The distance to the next band is the least at one k-point, among the states within 0.1 eV of the edge.", "A density-of-states mass is that of one band with both spins which would hold as many carriers.", "Spin–orbit coupling splits a degenerate valence top, and can make the holes' density-of-states mass lighter.", "The moments are held in their order, which a real crystal may have lost at 300 K. Another order, even of nearly the same energy, can halve or double a heavy mass.", "Values are capped at 50 mₑ. A heavier mass is only rough, and the interpolation's noise can make it far too light.", "In reality an actinide's 5f bands are much changed by spin–orbit coupling and by correlation, which are left out, so the figures for any edge that is made of them are only a rough guide.", "The remaining notes are on the crystal's structure and ground state.", "A partly filled 5f shell has several states in r²SCAN, and a calculation can end in one that is up to 0.1 eV per atom above the lowest, with another gap and another ranking of the magnetic orders.", "The ground state's moments on neptunium are the spins alone, without the orbital moments that spin–orbit coupling brings. The real moments on neptunium, and their order, may be quite different, or they may vanish.", "r²SCAN puts the filled 5f levels of neptunium too high and the empty ones too low, so the real gap may be much wider than r²SCAN's, as it was by 1.5 to 2 eV in our tests of three dioxides.", "r²SCAN+rVV10 can choose the wrong magnetic order, or give one to a crystal that really has none."], "caution": "Some of these results are doubtful; see the notes after them.", "values": {"electron_mass_mₑ": 11, "electron_masses_by_direction_mₑ": {"in the ab plane": 7.4, "along c": "over 50"}, "electron_density_of_states_mass_mₑ": 7.8, "effective_density_of_conduction_states_at_300_K_per_cm3": 5.5e+20, "conduction_bottom_at": "M", "distance_to_the_next_conduction_band_of_its_spin_eV": 0.0, "distance_to_the_conduction_bottom_of_the_other_spin_eV": 0.5, "hole_mass_mₑ": 3.8, "hole_masses_by_direction_mₑ": {"in the ab plane": 2.5, "along c": "over 50"}, "hole_density_of_states_mass_mₑ": 8.9, "effective_density_of_valence_states_at_300_K_per_cm3": 6.6e+20, "valence_top_at": "Γ", "distance_to_the_next_valence_band_of_its_spin_eV": 0.0, "distance_to_the_valence_top_of_the_other_spin_eV": 0.0}, "structure": {"cell": {"a": 7.543, "c": 9.382}, "sites": [["Cs", "1a", 0, 0, 0], ["Cs", "2d", "1/3", "2/3", 0.285], ["Na", "2d", "1/3", "2/3", 0.8486], ["Np", "1b", 0, 0, 0.5], ["Cl", "3e", 0.5, 0, 0], ["Cl", "6i", 0.1636, 0.8364, 0.6579]], "relaxed_in": "r²SCAN+rVV10", "starting_structure": "a calculated one from the Alexandria database"}, "ground_state": {"method": "r²SCAN+rVV10", "program": "dft", "energy_above_hull_meV_per_atom": 34, "magnetic_order": "ferromagnetic", "kind_of_order_is_decided_in_this_method": false}, "notes_on_the_results": {"notes": ["Electrons, whose edge lies at M: 7.43 mₑ in the ab plane and 63 along c, with a harmonic mean of 10.5. Their density-of-states mass, that of one band with both spins which would hold as many carriers as all their valleys do, is 7.83 mₑ. At the edge's own wavevector, the next band of its spin lies 0.13 eV higher. Among the states within 0.1 eV of the edge, that vertical distance falls to zero. The other spin's edge lies about 0.50 eV higher.", "Holes, whose edge lies at Γ: 2.53 mₑ in the ab plane and 2100 along c, with a harmonic mean of 3.79. Their density-of-states mass, that of one band with both spins which would hold as many carriers as all their valleys do, is 8.86 mₑ. Two bands of one spin meet at the edge, to within 5 meV. The other spin's edge lies at about the same level.", "The gap of these bands, 1.41 eV, is well under HSE06's, 2.58, so their edges may be other states than the real ones, or have other shapes.", "The remaining notes are on the crystal's structure and ground state.", "The magnetic order is undecided, since the lowest states are too close to rank with confidence."], "on_the_method": {"known_error": "We have no test on magnets or on bands as narrow as its electrons' and holes', whose masses depend strongly on the functional, and whose real carriers often hop as small polarons."}}, "run_times": {"this_property": ["r²SCAN+rVV10 single point with band energies, 5 runs (15 atoms, 144 k-points, spin-polarised): from 35 s (bands at 147 k-points) to 3.2 min (bands at 320 k-points) on 16 vCPUs, summing to 8.1 min.", "BoltzTraP2, band interpolation and Boltzmann transport (15 atoms, 13 bands, 383 irreducible k-points): 6 s on 4 vCPUs (Intel Xeon).", "Together these used 2.2 vCPU-hours."]}}